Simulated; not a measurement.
{"formula": "TlCd2F5", "space_group": "Cmcm", "property": "spin–orbit splittings at the band edges", "method": {"name": "r²SCAN with spin–orbit coupling", "program": "dft", "known_error": "In our tests on 11 semiconductors with no atom heavier than tellurium, r²SCAN's split-off energies were typically 5% under the measured ones (in Carrier and Wei, arXiv:cond-mat/0403409), while its gaps are usually too narrow, and its spin splittings have had only one test against measurement (Sakano et al., arXiv:1205.3005)."}, "notes": ["The bands, and so the gap, were made self-consistent with spin–orbit coupling, with no atom moved.", "The crystal has an inversion, which with time reversal keeps every level twofold, so no band's spins are split.", "Coordinates of k are in the reciprocal axes of the conventional cell.", "The remaining notes are on the crystal's structure and ground state.", "Without spin–orbit coupling, the gap in r²SCAN of a halide of Tl or Pb is typically about 10% too narrow."], "structure": {"cell": {"a": 4.419, "b": 11.247, "c": 11.186}, "sites": [["Tl", "4c", 0, 0.0677, 0.25], ["Cd", "8f", 0, 0.3569, 0.0612], ["F", "4c", 0, 0.2997, 0.25], ["F", "8f", 0, 0.1748, 0.5276], ["F", "8f", 0, 0.4529, 0.6128]], "relaxed_in": "r²SCAN", "starting_structure": "a calculated one from the Alexandria database"}, "values": {"r²SCAN_gap_without_the_coupling_eV": 3.52, "r²SCAN_gap_with_the_coupling_eV": 3.46, "valence_top_at": "near k = (0.54, 0.04, 0)", "conduction_bottom_at": "Γ", "valence_spin_splitting_meV": 0, "valence_spin_splitting_coefficient_α_eV_Å": 0, "conduction_spin_splitting_meV": 0, "conduction_spin_splitting_coefficient_α_eV_Å": 0}, "ground_state": {"method": "r²SCAN", "program": "dft", "energy_above_hull_meV_per_atom": 48, "magnetic_order": "none"}, "notes_on_the_results": {"notes": ["Without the coupling, neither edge is a threefold level that lies clear of the other bands, so no split-off energy is given."]}, "run_times": {"this_property": ["r²SCAN+SOC single point with band energies (16 atoms, 30 k-points, with a search for the band edges over many further k-points): 24 s on 16 vCPUs (Intel Xeon)."]}}